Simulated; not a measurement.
{"formula": "SrCuSbS3", "space_group": "P2_1/m", "property": "band gap", "method": {"name": "HSE06, without phonons or spin–orbit coupling, but for the values that name the coupling", "program": "dft", "known_error": "In our tests on 80 compounds of Cu or Ag, HSE06 missed the measured gap by 0.35 eV on average, and was usually too narrow."}, "notes": ["HSE06's band edges were sought on its k-mesh, at points where the ground state's bands lie at or near their edges, and where its own levels pointed to a narrower gap. So a place that symmetry doesn't fix is usually taken from those bands, and is only rough.", "The change that spin–orbit coupling makes to the gap is from HSE06 made self-consistent with it.", "Coordinates of k are in the reciprocal axes of the conventional cell."], "structure": {"cell": {"a": 8.35, "b": 3.933, "c": 8.609, "beta": 103.45}, "sites": [["Sr", "2e", 0.183, 0.25, 0.2393], ["Cu", "2e", 0.0802, 0.25, 0.5842], ["Sb", "2e", 0.6675, 0.25, 0.1638], ["S", "2e", 0.1089, 0.25, 0.8659], ["S", "2e", 0.5661, 0.25, 0.8347], ["S", "2e", 0.7895, 0.25, 0.4878]], "relaxed_in": "r²SCAN", "starting_structure": "a calculated one from the Alexandria database"}, "values": {"band_gap_eV": 1.75, "gap_type": "indirect, but nearly direct", "valence_top_at": "zone-boundary point k = (0, 0, 0.5)", "conduction_bottom_at": "near k = (0.51, 0, −0.16)", "least_direct_gap_eV": 1.78, "least_direct_gap_at": "near k = (0.53, 0, −0.27)", "band_gap_with_spin_orbit_eV": 1.66, "least_direct_gap_with_spin_orbit_eV": 1.69}, "ground_state": {"method": "r²SCAN", "program": "dft", "energy_above_hull_meV_per_atom": 85, "band_gap_eV": 1.05, "band_gap_with_spin_orbit_eV": 0.96, "magnetic_order": "none"}, "notes_on_the_results": {"notes": ["The remaining notes are on the crystal's structure and ground state.", "Another structure of this formula, one built by analogy with a form of BaCuSbS₃, in space group Pbam, lies 82 meV per atom below the crystal."]}, "run_times": {"this_property": ["HSE06 single point with band energies, 2 runs (12 atoms): 18 s (18 k-points, bands at 3 k-points) and 27 s (70 k-points, bands at 4 k-points) on 16 vCPUs (AMD EPYC).", "HSE06+SOC single point with band energies (12 atoms, 18 k-points, bands at 3 k-points): 97 s on 16 vCPUs (AMD EPYC).", "Together these used 38 vCPU-minutes."]}}